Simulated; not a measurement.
{"fragment": "MoO(CH2CHCH2)", "formula": "MoC3H5O", "face": "Mo(110)", "about": "Part of a network of reactions for the thermal atomic layer deposition of Mo on itself. The slab was cut from the crystal at rev-vdW-DF2's lattice (a = 3.149 Å), and is 6.7 Å thick, with its lowest 50% of atoms held. In rev-vdW-DF2's tests of this slab with Cl, CO and an adatom, a finer k-mesh than the energies' moved an energy of adsorption by up to 0.03 eV (1.5%), a wider cell (where the site was the same) by 0.02 eV (0.8%), and more held layers by 0.02 eV (0.9%), where the percentages are of those energies' mean size. ", "method": "Plane-wave PAW DFT. rev-vdW-DF2 made the structures and vibrations, from starts that learned potentials proposed, and r²SCAN+rVV10, optB88-vdW and RPBE are single points on those structures. optB88-vdW is close kin to rev-vdW-DF2, so their agreement shows little, and RPBE has no dispersion, so it binds large fragments too weakly. A star marks what is adsorbed. Each fragment is alone in its cell on a clean face, where a film that grows is crowded and rough. Energies are electronic, with no zero-point energy unless they say so. The slab is Mo64, with its lowest 32 atoms held, in a cell of 1.12 nm² by 25 Å, with a dipole correction. Its k-mesh is 2×2 shifted for structures and 3×3 for energies, which are extrapolated from a Gaussian smearing of 0.2 eV. Each energy had a search for lower electronic states. rev-vdW-DF2's also tested for a magnet, and the other methods have spin only where it found one. Free molecules and solids were relaxed in rev-vdW-DF2 too, in cells and meshes of their own, and each method has one cutoff for them and the slab. Atoms count as bonded within 1.22 times the sum of their covalent radii plus 0.1 Å, and hollows of different stacking aren't told apart. Wavenumbers are with the slab held still, so by the reduced mass the stretch of a bond to one of its atoms is too low, by up to about half where that atom is much the lighter.", "search": "The learned potential PET-MAD relaxed 112 starts, which were made by docking it at random sites. It then tried 96 changes to the lowest. Another learned potential relaxed 144 more starts. DFT relaxed 5 of the proposed structures.", "known_errors": ["Against 9 binding energies of H, O and small molecules on Ru, Rh and Ir, derived from measurements, the mean absolute error was 0.33 eV (29% of the mean size) in rev-vdW-DF2, 0.49 (43%) in r²SCAN+rVV10, 0.33 (29%) in optB88-vdW and 0.29 (25%) in RPBE. In rev-vdW-DF2, all of them were too strong. RPBE's error is mostly that of NH₃ and two alkanes, which it binds too weakly or not at all. In rev-vdW-DF2, 7 differences between them of over 0.2 eV (0.61 on average) were 25% off, and 100% had the right sign. So rev-vdW-DF2 missed our pass mark (0.2 eV and 25%, with differences under 50% off and 85% right in sign). Trends between faces are barely tested. No measured case had a halogen, a precursor or a large ligand, or was on Mo or a compound.", "In all 26 whole reactions that were checked against tabulated enthalpies (of metal halides, carbonyls and RuO₄), all four methods put the way from the gaseous precursor to the film too far uphill, by a mean 1.6 to 1.9 eV a molecule (47% to 57% of the mean size). Their spread doesn't show this error, and how it's shared among the steps is unknown.", "A random 75 early fragments were searched again, about three times as hard and from another seed. In rev-vdW-DF2 that found a state over 0.1 eV lower (3% of a mean formation energy) in 6 of them, by at most 0.8 eV. The larger ones among them had had about 50 to 65 starts on PET-MAD, where later ones have 112."], "first_starts_that_became_something_else_on_PET-MAD": {"MoO(CH2CCH2)* + H*": 3, "MoO(CH2CHCH)* + H*": 2}, "formation_energy_eV": {"reaction": "Mo(solid) + 3 CH4(g) + H2O(g) → MoO(CH2CHCH2)* + 4.5 H2(g)", "rev-vdW-DF2": 0.45, "r²SCAN+rVV10": 0.51, "optB88-vdW": 0.38, "RPBE": 2.01, "range": "1.63 eV, 195% of their mean size (0.13 eV without RPBE)", "signs": "agree"}, "in_rev-vdW-DF2": {"bonded": "Mo to 4 Mo; C to 1 Mo; C to 3 Mo; H to 1 Mo (×2); O to 3 Mo", "bonds_to_the_slab_Å": {"Mo1–Mo(s)": [2.45, 2.54, 2.81, 2.96], "C5–Mo(s)": [2.41], "C7–Mo(s)": [2.32, 2.35, 2.42], "H8–Mo(s)": [2.09], "H9–Mo(s)": [2.14], "O10–Mo(s)": [2.09, 2.13, 2.27]}, "own_bonds_Å": {"Mo1–C2": 2.13, "Mo1–C5": 2.4, "C2–C5": 1.46, "C5–C7": 1.5, "C7–H8": 1.14, "Mo1–O10": 2.07}, "bader_charge_e": -1.45, "bader_charges_e": {"Mo1": 0.6, "C2": -0.29, "C5": -0.23, "C7": -0.46, "O10": -1.14}, "work_function_eV": {"clean": 4.84, "with_it": 4.23}, "d_band_centre_of_the_bonded_atoms_when_clean_eV": -0.21, "largest_move_of_a_slab_atom_Å": 0.2, "wavenumbers_cm-1": "102 121 157 210 246 259 298 340 385 393 463 486 508 562 657 783 866 882 1007 1070 1125 1165 1276 1301 1377 2488 2581 2969 3006 3054", "poses_and_their_eV_above_it_on_the_structures_mesh": [["Mo to 4 Mo; C to 1 Mo; C to 3 Mo; H to 1 Mo (×2); O to 3 Mo", 0.0], ["Mo to 4 Mo; C to 1 Mo; C to 2 Mo (×2); H to 1 Mo; O to 3 Mo", 0.29], ["Mo to 4 Mo; C to 1 Mo (×2); C to 3 Mo; H to 1 Mo; O to 3 Mo", 0.37], ["Mo to 4 Mo; C to 3 Mo; H to 1 Mo; C to 2 Mo; C to 1 Mo; O to 3 Mo", 0.49], ["Mo to 4 Mo; C to 1 Mo; C to 3 Mo; H to 1 Mo; C to 2 Mo; O to 3 Mo", 0.49]], "structure_Å": "Mo1 0.00 0.00 1.92; C2 -1.50 -0.13 3.43; H3 -1.10 0.29 4.36; H4 -1.95 -1.13 3.54; C5 -2.17 0.81 2.54; H6 -2.18 1.86 2.88; C7 -3.38 0.40 1.77; H8 -3.63 -0.68 2.05; H9 -4.28 1.01 2.12; O10 1.98 0.30 1.40; Mo(s) 0.85 1.40 -0.03; Mo(s) 1.91 -1.33 0.09; Mo(s) -1.85 1.23 0.20; Mo(s) -0.85 -1.35 0.06; Mo(s) -4.64 1.30 0.03; Mo(s) -3.59 -1.30 0.05; Mo(s) 3.60 1.20 0.09"}, "run_times": ["a search for a fragment's poses with the learned potential PET-MAD (74 atoms): 667 s on 16 vCPUs (AMD EPYC).", "relaxations with a learned potential, and not DFT (74 atoms): 9 s on one shared H100.", "rev-vdW-DF2 relaxation of a slab, 6 runs (64 to 74 atoms): 29 to 296 s each on 16 vCPUs (AMD EPYC, Intel Xeon).", "rev-vdW-DF2 single point on a slab, with a search for lower electronic states, 3 runs (64 to 74 atoms): 20 to 300 s each on 16 vCPUs (AMD EPYC).", "r²SCAN+rVV10 single point on a slab, with a search for lower electronic states, 2 runs (64 to 74 atoms): 166 to 257 s each on 16 vCPUs (AMD EPYC).", "optB88-vdW single point on a slab, with a search for lower electronic states, 2 runs (64 to 74 atoms): 41 to 76 s each on 16 vCPUs (AMD EPYC).", "RPBE single point on a slab, with a search for lower electronic states, 2 runs (64 to 74 atoms): 45 to 64 s each on 16 vCPUs (AMD EPYC).", "rev-vdW-DF2 force constants of an adsorbate by finite differences in the DFT code, 2 runs (74 atoms): 822 to 898 s each on 16 vCPUs (AMD EPYC)."]}